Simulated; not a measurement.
{"formula": "Ca2BN2H", "space_group": "Pnma", "property": "spin–orbit splittings at the band edges", "method": {"name": "r²SCAN with spin–orbit coupling", "program": "dft", "known_error": "In our tests on 11 semiconductors with no atom heavier than tellurium, r²SCAN's split-off energies were typically 5% under the measured ones (in Carrier and Wei, arXiv:cond-mat/0403409), while its gaps are usually too narrow, and its spin splittings have had only one test against measurement (Sakano et al., arXiv:1205.3005)."}, "notes": ["The bands, and so the gap, were made self-consistent with spin–orbit coupling, with no atom moved.", "The crystal has an inversion, which with time reversal keeps every level twofold, so no band's spins are split.", "Coordinates of k are in the reciprocal axes of the conventional cell.", "The remaining notes are on the crystal's structure and ground state.", "The gap in r²SCAN is typically 20 to 30% too narrow, by our tests."], "values": {"r²SCAN_gap_without_the_coupling_eV": 3.42, "r²SCAN_gap_with_the_coupling_eV": 3.42, "valence_top_at": "Γ", "conduction_bottom_at": "zone-boundary point k = (0, 0.5, 0.5)", "valence_spin_splitting_meV": 0, "valence_spin_splitting_coefficient_α_eV_Å": 0, "conduction_spin_splitting_meV": 0, "conduction_spin_splitting_coefficient_α_eV_Å": 0}, "structure": {"cell": {"a": 9.158, "b": 3.654, "c": 9.953}, "sites": [["Ca", "4c", 0.0264, 0.25, 0.1557], ["Ca", "4c", 0.1768, 0.25, 0.5241], ["B", "4c", 0.2344, 0.25, 0.8236], ["N", "4c", 0.1525, 0.25, 0.9359], ["N", "4c", 0.321, 0.25, 0.7171], ["H", "4c", 0.4592, 0.25, 0.104]], "relaxed_in": "r²SCAN", "starting_structure": "a measured one from the Crystallography Open Database"}, "ground_state": {"method": "r²SCAN", "program": "dft", "energy_above_hull_meV_per_atom": 0, "magnetic_order": "none"}, "notes_on_the_results": {"notes": ["Without the coupling, neither edge is a threefold level that lies clear of the other bands, so no split-off energy is given."]}, "run_times": {"this_property": ["r²SCAN+SOC single point with band energies (24 atoms, 32 k-points, with a search for the band edges over many further k-points): 23 s on 16 vCPUs (AMD EPYC)."]}}